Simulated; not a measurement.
{"title": "the first reaction of F• near the Si–Si chain bond of (*Si)(*SiH)SiF₂, on Si(110), with one H on each top Si atom (after 1 HF)", "sort": "an etchant's first reaction at a bond", "process": "chemical etching, by neutral molecules or atoms in a vacuum, with no ions, light or solvent", "equation": "the surface + F(g) → F (on its neighbour Si58), with the surface's Si49–Si58 (the named bond) parted", "notation": "A star marks an atom that is bound to the rest of the solid, a dot a dangling bond, and (g) one molecule or atom in the gas.", "surface": "Si(110), with one H on each top Si atom. On the reacting Si atom, F took the place of H. The surface had already been through (*Si)(*SiH)₂SiF + HF(g) → (*Si)(*SiH)SiF₂ + *SiH₂. Each earlier step gave the lowest such product that a search found, whatever its barrier.", "molecules": ["F, fluorine atom"], "method": {"slab": "The slab was cut from the bulk crystal, with 5 atomic layers and an H-capped back. The lowest layer and its H are held. For this record DFT relaxed all but the 24 held atoms of the slab's 86 (Si₆₀H₂₄F₂), in a periodic cell of 11.53 by 10.87 Å at 90° (1.25 nm²) that is 25 Å high. The cell's sides and the held atoms' places were set beforehand, with our DFT code, another plane-wave PAW code.", "dft": "Plane-wave PAW DFT in VASP 6.6.1, with a cutoff of 500 eV, a 2×2 mesh of k-points shifted from Γ by 0.5 and 0.5 of a step, Gaussian smearing of 0.01 eV and a dipole correction. Each gas is one molecule in a box, at the same cutoff. The PAW datasets are VASP's F_GW_new, H_GW and Si, whose projectors are applied in real space on slabs. Structures were converged on r²SCAN+rVV10's own forces, to 0.03 eV/Å unless a doubt says otherwise, by our optimiser, in which a learned potential only chooses the next point. Each energy is then a single point from a fresh start, with its total moment held at a whole number. Where a closed shell on a slab had orbitals that polarise easily, or a narrow gap, a start with opposed moments was tried too, and a triplet if that won, if the gap was narrow or, in r²SCAN+rVV10, if one atom had filled and empty levels close together. A molecule with a small gap was tried at other total moments. Other methods began from r²SCAN+rVV10's moments, and on a slab kept an open shell's total. The lowest state is given, and that search can miss a lower one. The values in HSE06-D3(BJ), rev-vdW-DF2 and RPBE are such single points on r²SCAN+rVV10's structures, and not those methods' own minima or saddles. RPBE has no dispersion term, so can put a state that dispersion binds, as it does a large adsorbed molecule, far too high. Short launches in RPBE start each run, seed its spins, and print the charges of r²SCAN+rVV10's orbitals, which they then hold still. Their energies and forces, of which VASP can warn, aren't used. HSE06's exact exchange is on VASP's coarser grid (PRECFOCK = Fast), which by an estimate puts about 1% of such cases off by 0.02 to 0.05 eV, or over 10% of a small value.", "search": "Paths were searched with the potential PET-MAD (PET-MAD-S 1.6, learned from r²SCAN without spin), with D3(BJ) added. From 2 choices of reacting atoms it relaxed 80 poses with the bonds half made, tried to climb from 6 of them to saddles, and drove the bonds from 10 other starts, and found 10 paths, repeats included. The choices were of these sorts: at the reacting atom; at its neighbour. One of the lowest paths was then tried in DFT. A lower path, or another reaction altogether, may exist. Any barrier between the gas and the path's start wasn't searched for in DFT. Beside those counts, a second search from 25 new starts, with another learned potential, offered DFT no further path. Paths that begin after some other reaction were refused. That was so for 1 of the first search's tries, so another reaction may come first.", "clusters": "A value “on a cluster” is the slab's in HSE06-D3(BJ), plus the named method's less HSE06-D3(BJ)'s on H14F3Si6, which is cut from each structure around the reacting atoms, with H on its 10 cut bonds. A gas is its own cluster. Those runs are PySCF's, all-electron and scalar-relativistic (X2C), with density fitting and no counterpoise correction. The functionals are in x2c-TZVPPall with added diffuse functions, and the VV10 and rVV10 terms are evaluated on densities that were converged without them. CCSD(T) is on restricted Hartree–Fock orbitals in x2c-TZVPPall, with a frozen core, and without the empty natural orbitals that MP2 and HSE06 hardly fill. MP2 adds those orbitals and the step to x2c-QZVPPall with diffuse functions, without extrapolating. Whatever the cluster leaves out, such as most of a molecule's binding by dispersion, stays the hybrid's. As a test of the cut, the change from r²SCAN+rVV10 to HSE06-D3(BJ) in the reaction energy differs by 0.02 eV between cluster and slab, or 1% of that value. In six steps of deposition, ωB97M-V's values on a cluster lay a mean 0.07 eV (6%) from its values on the whole slab in our DFT code, mostly binding more, and 0.19 eV (25%) for one adsorption.", "zero_point_terms": "They are harmonic, from the vibrations of 7 atoms at and around the reacting bonds, with all the others held. DFT's are from central differences of 0.03 Å, which soften the turning of an X–H, so that a free H₂'s or HF's reads up to about 200i cm⁻¹. "}, "known_errors": ["For five abstractions of H from silanes and germane by H or Br atoms in the gas, whose measured activation energies are 0.03 to 0.22 eV, r²SCAN+rVV10 and HSE06-D3(BJ) gave no barrier, and CCSD(T) on r²SCAN+rVV10's paths was 67% too low, so all missed our mark. The highest step of one atom's removal didn't predict the measured activation energies of eight whole etches of Si and SiO₂, and missed our mark. Three of those, all by halogens or their atoms, had a stage for which no path to a stable product was found, and the other five were off by 0.8 eV on average (about 80%). These checks, and any counts of repeated searches, are from calculations in our DFT code, another code. The quickest 26 of 28 steps that were searched afresh in both codes had the same sort of outcome, though in one a search found only a part of the path. Their r²SCAN+rVV10 barriers and other energies differed by a mean 0.018 eV (under 2%), and by at most 0.05 eV but for two reaction energies (0.13 and 0.28 eV), whose searches probably found different products. The other 2 weren't compared.", "In a random 44 steps with a whole barrier, a harder search from another seed moved that by a mean 0.04 eV (3%), and lowered no highest saddle by over 0.05 eV, but in two it found only a barrier 0.3 or 0.5 eV (5 or 48%) higher. Of eight with a partial or stray path, it lowered one by 1.05 eV (75% of those barriers' mean). Of 11 with no barrier, it gave a saddle in one. ", "Energies are electronic ones, extrapolated to no smearing, with no zero-point, thermal or entropy terms and no spin–orbit coupling. They hold for this slab and coverage, and the slab's size wasn't varied for this case.", "A surface that earlier steps prepared may not be in its lowest form. ", "Only this bond was searched, so the etchant may react more easily at another. ", "An earlier step can leave the site far uphill, by up to 4 eV on diamond and SiC and about 1 eV on H-ended (110) faces of Si and Ge. The next step can relieve that strain, which may then be half or more of its reaction energy."], "doubts": ["Semilocal DFT spreads an unpaired electron too widely, which usually lowers a radical's barriers, and can remove them.", "Some of these results are doubtful; see the notes after them."], "reacting_bonds": {"mechanism_searched": "A search for the cleavage of just this bond found no path from the whole etchant and surface. So this one asked only for the radical's binding to either of its atoms, and the equation tells what followed.", "how_the_search_began": "at its neighbour", "bonds_to_form": ["Si58–F87"]}, "outcome": "No barrier was found along this path. DFT followed it downhill to the reacted state. It starts 0.57 eV below the reactants apart, with the gas's nearest atom 2.9 Å from one of the surface's.", "values": [{"quantity": "barrier from the path's start to its end", "definition": "No saddle was found, in r²SCAN+rVV10. The other methods didn't test that.", "eV": {"r²SCAN+rVV10": 0.0}}, {"quantity": "reaction energy", "definition": "The energy of the path's end less that of the reactants apart. It's negative where the step releases energy. The product is the minimum in which this path ends, and may not be the lowest.", "eV": {"r²SCAN+rVV10": -3.33, "CCSD(T) on a cluster": -2.95, "HSE06-D3(BJ)": -3.03, "rev-vdW-DF2": -3.49, "RPBE": -2.99, "ωB97M-V on a cluster": -3.08}, "agreement": "The slab's 3 methods with dispersion agree on the sign, and span 0.46 eV, or 14% of r²SCAN+rVV10's value. RPBE, without dispersion, has the same sign as r²SCAN+rVV10.", "zero_point_term_to_add_eV": {"r²SCAN+rVV10": 0.07}}], "states": {"about": "All of these are r²SCAN+rVV10's, unless a key names another method. An atom's number is its place in the cell, and a bonded neighbour is any atom within about 1.3 times the sum of the covalent radii, which at a saddle can be a mere contact. Energies count from the surface before the step, with any arriving gas far away. Stiff vibrations are the harmonic ones above 1300 cm⁻¹, of the atoms around the reacting bonds alone. An atom's moment is that within its Voronoi cell. A slab's gap and edges are those of the whole thin slab at its k-points, surface states and underside included, so they aren't the material's own. Those points omit Γ, so they can overstate even the slab's gap, and serve only to compare states. The dipole is the whole cell's, and is positive where its positive end is on top. Bader's charges are left out where their basins were doubtful, and on a slab with covalent bonds between like atoms, where their signs can mislead. Hirshfeld's are on another scale, and are usually several times smaller. ", "in_order": [{"state": "the surface before the step", "is": "a minimum", "stiff_vibrations_per_cm": [2155, 2170], "bonded_neighbours_Å": {"Si58": "H81 1.49, Si51 2.35, Si49 2.35, Si40 2.36"}, "hirshfeld_charges_e": {"Si58": 0.07}, "gap_eV": {"r²SCAN+rVV10": 2.05, "HSE06-D3(BJ)": 2.49}, "band_edges_from_the_vacuum_eV": {"r²SCAN+rVV10": {"highest_filled": -5.5, "lowest_empty": -3.45}, "HSE06-D3(BJ)": {"highest_filled": -5.75, "lowest_empty": -3.26}}, "dipole_e_Å": -0.15}, {"state": "the arriving gas", "is": "an atom of F", "bonded_neighbours_Å": {"F87": "none"}, "hirshfeld_charges_e": {"F87": 0.0}, "moments_muB": {"molecule": 1.0, "F87": 1.0}}, {"state": "the path's start", "is": "no minimum, but the point from which DFT's free relaxation began, as the potential's search placed it", "energy_eV": -0.57, "lengths_Å": {"Si58–F87": 3.53}}, {"state": "the path's end", "is": "a minimum", "energy_eV": -3.33, "lengths_Å": {"Si58–F87": 1.64}, "stiff_vibrations_per_cm": [2179, 2193], "bonded_neighbours_Å": {"Si58": "H81 1.49, F87 1.64, Si51 2.35, Si40 2.37", "F87": "Si58 1.64"}, "hirshfeld_charges_e": {"Si58": 0.2, "F87": -0.17}, "moments_muB": {"cell": 1.0, "Si49": 0.31}, "gap_eV": {"r²SCAN+rVV10": 0.95, "HSE06-D3(BJ)": 1.29}, "dipole_e_Å": -0.21, "other_bonds_since_the_reactants": "Si49–Si58 parted"}]}, "structures": {"about": "Positions in Å of the reacting groups and the atoms that hold them, with the vacuum along +z. The minima and saddles are r²SCAN+rVV10's. The slab is periodic in its plane, so two bonded atoms may be printed a cell apart.", "the path's start": "Si40 7.66 6.74 13.01; Si49 6.23 3.70 15.20; Si51 9.70 4.12 14.93; Si58 7.77 5.47 15.01; H81 7.79 6.40 16.17; F87 8.00 4.64 18.44", "the path's end": "Si40 7.67 6.79 13.02; Si49 6.00 3.58 15.05; Si51 9.67 4.09 14.91; Si58 8.10 5.82 15.14; H81 8.93 6.89 15.75; F87 6.95 5.73 16.30"}, "notes_on_the_results": {"doubts": ["By the path's end, Si49–Si58 parted too. The search didn't ask for that, and the energies include it."]}, "run_times": ["search for the lowest product with the learned potential PET-MAD and D3(BJ), 2 runs (86 to 87 atoms): 248 to 264 s each on 16 vCPUs (AMD EPYC).", "relaxations with the learned potential PET-MAD and D3(BJ) (86 atoms): 125 s on 8 vCPUs (AMD EPYC).", "search for the step's paths with the learned potential PET-MAD and D3(BJ), 2 runs (87 atoms): 413 to 3,259 s each on 16 vCPUs (AMD EPYC).", "starts for a second search with the learned potential PET-MAD and D3(BJ), 2 runs (87 atoms): 94 to 159 s each on 8 vCPUs (AMD EPYC, Intel Xeon).", "searches for saddles and their ends with a learned potential, and not DFT, 2 runs (87 atoms): 9 to 68 s each on one shared H100.", "single points of a molecule or a capped cluster in HSE06-D3(BJ), ωB97M-V, r²SCAN+rVV10, in a triple-zeta basis, in PySCF, 3 runs (1 to 23 atoms): 9 to 541 s each on 8 vCPUs (AMD EPYC, Intel Xeon).", "CCSD(T) of a molecule or a capped cluster in a triple-zeta basis, with MP2 in a quadruple-zeta one, in PySCF (22 atoms): 997 s on 16 vCPUs (AMD EPYC).", "CCSD(T) of a molecule or a capped cluster in a triple-zeta basis, with MP2 in a quadruple-zeta one, in PySCF (1 atoms): 8 s on 8 vCPUs (AMD EPYC).", "CCSD(T) of a molecule or a capped cluster in a triple-zeta basis, with MP2 in a quadruple-zeta one, in PySCF (23 atoms): 4,151 s on 32 vCPUs (Intel Xeon).", "search for open lines to the bond with the learned potential PET-MAD and D3(BJ) (87 atoms): 426 s on 16 vCPUs (Intel Xeon).", "search for an intact product with the learned potential PET-MAD and D3(BJ) (87 atoms): 383 s on 16 vCPUs (AMD EPYC)."]}